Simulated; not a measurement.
{"material": "GdSi on AlAs(110)", "family": "semiconductors under one contact", "design": {"semiconductor": "AlAs", "face": "(110)", "contact": "GdSi"}, "name": "GdSi on AlAs(110)", "semiconductor": "AlAs", "semiconductor_face": "(110)", "contact": "GdSi", "contact_structure": "FeB type", "contact_space_group": "Pnma", "spin": "none, so any magnetic order is left out", "terminating_element": null, "segregated_element": null, "method": "Periodic cells of alternating semiconductor and contact, each with two interfaces and its own orientation of the contact, which takes the strain. The learned potential PET-MAD chose each cell's endings and arrangement. Our DFT code then relaxed all but the semiconductor's middle in r²SCAN (PAW, 480 eV). A barrier joins r²SCAN's Fermi level to the bulk's HSE06 band edges through the electrostatic potential in that middle, with spin–orbit coupling in the valence edge. It and the interface energy are means of the cell's two interfaces. The interface energy is against the bulk semiconductor and the strained contact, whose strain energy is the learned potential's, at the chemical potentials given, which are in the middle of any range that is left free, and against the pure element for any added atoms. That with no reservoir has each cell at the potentials that favour it least, of those that the two crystals allow. A relaxation has settled once its forces are under 0.12 eV/Å and the next step promises under 0.03 eV, or once they are under 0.35 eV/Å and two steps have gained under 0.03 eV.", "check_against_measurements": {"summary": "The calculated electron barriers were compared with 84 published values, for cleanly laid metals and a few silicides on 16 semiconductors, and their difference between two semiconductors under one contact was 0.42 eV off (root mean square), or 0.38 eV without two partly finished cases. Diamond, SiC, GaN and ZnO were then set aside, as their barriers had been 0.6 to 1.2 eV off in separate checks of changing the contact, and on the other eleven it was 0.30 eV off, against 0.58 eV for predicting none, with barriers that were 0.16 eV too low on average, and nearly 0.4 eV on ZnS, ZnTe and CdTe. The difference between two contacts on one III–V crystal was worse than predicting none, and so was that between two nitrides or other such compounds on Si or Ge. On Ge, counting a later comparison, six of the seven contacts that were calculated under 0.35 eV measure 0.49 to 0.60. The ordered alloys, InAs, GaSb, AlSb, AlP, BP, BAs, BeTe, CdSe, the polar faces of CdS, compound contacts on any of these but Si and Ge, hole barriers, interface energies and the effect of changing the face are unchecked.", "properties": {"electron barrier": {"bar": "missed, with an error in a change of 0.42 eV, against a bar of 0.40 and 1.50 for predicting no change, once two partly finished cases are counted", "least_change_taken_as_resolved": "0.45 eV"}}, "failed": {"a barrier's change between two contacts on one III–V crystal": "an error in a change of 0.22 eV, against a bar of 0.40 and 0.17 for predicting no change", "a barrier's change between two nitrides or other such compounds on Si or Ge": "an error in a change of 0.36 eV, against a bar of 0.40 and 0.26 for predicting no change"}}, "known_limit": "Where our DFT code holds a lanthanide's 4f shell in the core, it uses pslibrary's PAW files with an added f projector. That projector was set by agreement with VASP, so a repeat in VASP isn't wholly independent.", "notes": ["arsenic's chemical potential is against its layers as r²SCAN relaxed them, which lie much further apart than in grey arsenic", "the 4f electrons of Gd are held in the core, as for a trivalent atom", "every interface is clean and at 0 K; the search lets the outer 3 to 4 Å of each crystal mix, which for a reactive metal can take up most or all of the contact, as that may be only 11 Å thick", "the search is short and can miss the lowest arrangement, and the barriers have no image lowering or band bending", "the k-mesh is shifted to leave out the zone's centre, so states at a band's very edge aren't sampled; a negative barrier means that the Fermi level lies in the band, and its size is rough", "VASP supplied the band edges' small steps from the k-mesh to the true extrema, and the spin–orbit shift", "the learned potential was given Y in place of Gd"], "caution": "Some of these results are doubtful; see the notes after them.", "electron_barrier_eV": 1.22, "hole_barrier_eV": 0.77, "hse06_band_gap_eV": 1.99, "interface_energy_J_per_m2": -0.62, "interface_energy_with_no_reservoir_J_per_m2": 0.77, "values_are": "means over the cells", "cells_without_a_result": 0, "barrier_standard_error_eV": 0.14, "barrier_standard_error_is": "from the 0.14 eV by which such a contact's cells usually scatter", "chemical_potentials_against_the_elements_eV": {"Al": -0.63, "As": -0.63, "Gd": -0.91, "Si": -0.91}, "cells": [{"contact_face": "(100)", "contact_strains_percent": [4.0, -1.4], "area_angstrom2": 45.6, "formula": "Al24As28Gd22Si16", "electron_barrier_eV": 1.22, "hole_barrier_eV": 0.77, "interface_energy_J_per_m2": -0.62, "rough_electron_barriers_at_the_semiconductors_upper_and_lower_faces_from_the_field_in_its_middle_eV": [1.29, 1.16], "k_mesh": [4, 4, 1], "largest_force_eV_per_angstrom": 0.078, "relaxation_settled": true, "thickest_mixed_layer_angstrom": 2.1, "contact_atoms": 38, "contact_atoms_over_3.6_angstrom_from_the_semiconductors": 28, "structure_from_the_learned_potential": {"lattice_angstrom": [[4.014, 5.676, 0.0], [-4.014, 5.676, 0.0], [0.002, 1.463, 45.304]], "species": ["Si", "Si", "Si", "Si", "Gd", "Gd", "Gd", "Gd", "As", "As", "Al", "Al", "Gd", "Gd", "As", "As", "As", "As", "Al", "Al", "Al", "Al", "As", "As", "Al", "As", "Al", "As", "Al", "As", "Al", "As", "Al", "As", "Al", "As", "Al", "As", "Al", "As", "Al", "As", "Al", "As", "Al", "As", "Al", "As", "Al", "As", "Al", "As", "As", "As", "Al", "Al", "Al", "Al", "As", "As", "As", "As", "Gd", "Gd", "Gd", "Gd", "Si", "Si", "Si", "Si", "Gd", "Gd", "Gd", "Gd", "Si", "Si", "Si", "Si", "Gd", "Gd", "Gd", "Gd", "Si", "Si", "Si", "Si", "Gd", "Gd", "Gd", "Gd"], "cartesian_positions_angstrom": [[-2.017, 4.45, -18.649], [1.996, 4.45, -18.649], [-0.01, 8.674, -18.003], [-0.01, 2.998, -18.003], [4.004, 5.886, -16.969], [-0.01, 5.886, -16.969], [1.996, 3.065, -15.9], [1.996, 8.741, -15.9], [-2.016, 6.016, -14.873], [1.998, 6.016, -14.873], [-1.997, 4.213, -13.143], [2.017, 4.213, -13.143], [-0.003, 7.231, -12.811], [-0.003, 1.555, -12.811], [0.009, 10.016, -11.809], [0.009, 4.339, -11.809], [2.011, 7.138, -10.225], [-2.003, 7.138, -10.225], [0.004, 5.711, -9.825], [0.004, 11.388, -9.825], [2.011, 8.467, -8.11], [-2.003, 8.468, -8.11], [0.004, 4.199, -7.95], [0.004, 9.876, -7.95], [0.0, 0.0, -6.021], [-2.007, 7.095, -6.021], [0.0, 5.676, -6.021], [2.007, 7.095, -6.021], [2.007, 2.838, -4.014], [0.0, 9.934, -4.014], [2.007, 8.514, -4.014], [0.0, 4.257, -4.014], [0.0, 0.0, -2.007], [-2.007, 7.095, -2.007], [0.0, 5.676, -2.007], [2.007, 7.095, -2.007], [-2.007, 8.514, 0.0], [0.0, 9.934, 0.0], [-2.007, 2.838, 0.0], [0.0, 4.257, 0.0], [0.0, 0.0, 2.007], [-2.007, 7.095, 2.007], [0.0, 5.676, 2.007], [2.007, 7.095, 2.007], [2.007, 2.838, 4.014], [0.0, 9.934, 4.014], [-2.007, 2.838, 4.014], [0.0, 4.257, 4.014], [0.0, 0.0, 6.021], [-2.007, 7.095, 6.021], [0.0, 5.676, 6.021], [2.007, 7.095, 6.021], [-0.003, 9.88, 7.976], [-0.003, 4.204, 7.976], [-2.01, 8.468, 8.086], [2.004, 8.468, 8.086], [-0.004, 11.328, 9.907], [-0.004, 5.652, 9.907], [2.005, 7.15, 10.164], [-2.009, 7.15, 10.164], [-0.006, 10.233, 12.064], [-0.006, 4.556, 12.064], [-0.009, 1.758, 12.521], [-0.009, 7.434, 12.521], [2.001, 4.541, 13.978], [-2.013, 4.541, 13.978], [-2.012, 7.333, 14.85], [2.002, 7.333, 14.85], [-0.008, 3.039, 15.585], [-0.008, 8.716, 15.585], [-0.008, 5.877, 16.689], [-0.008, 11.553, 16.689], [1.999, 8.71, 17.782], [-2.015, 8.71, 17.782], [1.999, 5.917, 18.871], [-2.015, 5.917, 18.871], [-0.007, 10.157, 19.474], [-0.007, 4.481, 19.474], [-0.008, 7.362, 20.56], [-0.008, 1.686, 20.56], [-2.015, 4.525, 21.681], [1.999, 4.525, 21.681], [2.001, 7.324, 22.763], [-2.013, 7.324, 22.763], [-0.008, 8.748, 23.373], [-0.008, 3.072, 23.373], [-0.009, 5.872, 24.456], [-0.009, 11.548, 24.456], [1.998, 8.712, 25.576], [-2.016, 8.712, 25.576]]}, "structure_relaxed_in_r2scan": {"lattice_angstrom": [[4.014, 5.676, 0.0], [-4.014, 5.676, 0.0], [-0.002, 1.466, 45.496]], "species": ["Si", "Si", "Si", "Si", "Gd", "Gd", "Gd", "Gd", "As", "As", "Al", "Al", "Gd", "Gd", "As", "As", "As", "As", "Al", "Al", "Al", "Al", "As", "As", "Al", "As", "Al", "As", "Al", "As", "Al", "As", "Al", "As", "Al", "As", "Al", "As", "Al", "As", "Al", "As", "Al", "As", "Al", "As", "Al", "As", "Al", "As", "Al", "As", "As", "As", "Al", "Al", "Al", "Al", "As", "As", "As", "As", "Gd", "Gd", "Gd", "Gd", "Si", "Si", "Si", "Si", "Gd", "Gd", "Gd", "Gd", "Si", "Si", "Si", "Si", "Gd", "Gd", "Gd", "Gd", "Si", "Si", "Si", "Si", "Gd", "Gd", "Gd", "Gd"], "cartesian_positions_angstrom": [[-2.013, 4.444, -18.685], [2.001, 4.444, -18.685], [-0.006, 8.679, -18.081], [-0.006, 3.003, -18.081], [4.008, 5.903, -16.988], [-0.006, 5.903, -16.988], [2.001, 3.123, -15.908], [2.001, 8.8, -15.908], [-2.012, 6.01, -14.862], [2.002, 6.01, -14.862], [-2.006, 4.191, -13.116], [2.008, 4.191, -13.116], [-0.002, 7.192, -12.796], [-0.002, 1.515, -12.796], [0.001, 10.02, -11.79], [0.001, 4.343, -11.79], [2.008, 7.137, -10.203], [-2.005, 7.137, -10.203], [0.002, 5.718, -9.802], [0.002, 11.394, -9.802], [2.008, 8.468, -8.106], [-2.006, 8.468, -8.106], [0.001, 4.194, -7.94], [0.001, 9.87, -7.94], [0.0, 0.0, -6.021], [-2.007, 7.095, -6.021], [0.0, 5.676, -6.021], [2.007, 7.095, -6.021], [2.007, 2.838, -4.014], [0.0, 9.934, -4.014], [2.007, 8.514, -4.014], [0.0, 4.257, -4.014], [0.0, 0.0, -2.007], [-2.007, 7.095, -2.007], [0.0, 5.676, -2.007], [2.007, 7.095, -2.007], [-2.007, 8.514, 0.0], [0.0, 9.934, 0.0], [-2.007, 2.838, 0.0], [0.0, 4.257, 0.0], [0.0, 0.0, 2.007], [-2.007, 7.095, 2.007], [0.0, 5.676, 2.007], [2.007, 7.095, 2.007], [2.007, 2.838, 4.014], [0.0, 9.934, 4.014], [-2.007, 2.838, 4.014], [0.0, 4.257, 4.014], [0.0, 0.0, 6.021], [-2.007, 7.095, 6.021], [0.0, 5.676, 6.021], [2.007, 7.095, 6.021], [-0.002, 9.879, 7.957], [-0.002, 4.202, 7.957], [-2.009, 8.476, 8.073], [2.005, 8.476, 8.073], [-0.004, 11.344, 9.861], [-0.004, 5.668, 9.861], [2.003, 7.152, 10.137], [-2.011, 7.152, 10.137], [-0.005, 10.24, 12.005], [-0.005, 4.564, 12.005], [-0.006, 1.79, 12.509], [-0.006, 7.466, 12.509], [2.001, 4.565, 13.959], [-2.013, 4.565, 13.959], [-2.013, 7.343, 14.885], [2.001, 7.343, 14.885], [-0.006, 3.041, 15.535], [-0.006, 8.718, 15.535], [-0.006, 5.846, 16.674], [-0.006, 11.522, 16.674], [2.0, 8.689, 17.764], [-2.014, 8.689, 17.764], [2.0, 5.909, 18.893], [-2.014, 5.909, 18.893], [-0.007, 10.148, 19.472], [-0.008, 4.471, 19.472], [-0.007, 7.37, 20.594], [-0.007, 1.693, 20.594], [-2.014, 4.535, 21.716], [1.999, 4.535, 21.716], [1.999, 7.314, 22.85], [-2.015, 7.314, 22.85], [-0.007, 8.76, 23.427], [-0.007, 3.083, 23.427], [-0.008, 5.853, 24.549], [-0.008, 11.53, 24.549], [1.999, 8.698, 25.675], [-2.014, 8.698, 25.675]]}}], "notes_on_the_results": {"notes": ["in cell 1 the two interfaces together are rich in the semiconductor's anions, as the search could choose among a face's endings and add atoms; a real contact with fewer to draw on could have another barrier", "in its cell the two crystals have mixed, so the interface isn't abrupt: the barrier there is that of the mixed layer found, and not of the contact's own crystal and face, and the interface energy includes the heat of that reaction, as far as this thin cell and short search let it go", "the search could add or remove atoms at the chemical potentials given, as if from a reservoir, and the interface energy includes what that gained; had the two crystals been their only source, with pure elements left over, the same cells would give 0.77 J/m², or less if those elements reacted in turn"]}, "run_times": ["structure search with the learned potential PET-MAD, 4 runs (78 to 153 atoms): 535 to 912 s each on 16 vCPUs (AMD EPYC).", "r²SCAN relaxation in our DFT code (90 atoms): 173 s on 16 vCPUs (Intel Xeon).", "r²SCAN single point in our DFT code (90 atoms): 264 s on 16 vCPUs (AMD EPYC)."]}